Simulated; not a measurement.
{"formula": "Rb3Ce2AcSe6", "space_group": "C2/m", "property": "electric field gradients and quadrupole couplings", "method": {"name": "r²SCAN+rVV10", "program": "dft", "known_error": "In our tests on 74 crystals, none a known magnet or with a U, 83 quadrupole couplings lay typically 10% from the measured ones, but small ones can be far off, and in four salts with nearly degenerate d orbitals Fe's Mössbauer splittings were mostly 1.6 to 3 times too large."}, "notes": ["The gradients are for atoms at rest. Vzz is the tensor's principal value of largest size. A coupling is the size of eQVzz/h, for the isotope's tabulated quadrupole moment Q (Stone, IAEA, INDC(NDS)-0833, 2021). A site's number counts its element's sites in the structure's order.", "Spin–orbit coupling is left out, which can move the gradients at and beside Ce. In our tests it moved some heavy elements' by next to nothing, and Bi's in Bi₂Se₃ by over half.", "We haven't compared a gradient at Ac with measurement, so the known error doesn't cover it.", "The gradients are those of the magnetic state, whose order, uneven filling of the orbitals or slight distortion can give a site a gradient or an asymmetry that the structure's symmetry forbids. Where it makes a site's atoms differ, the largest is given. An NQR line leaves out the hyperfine field of that order, which would split it.", "The remaining notes are on the crystal's structure and ground state.", "r²SCAN leaves the 4f electron of trivalent Ce at the Fermi level, which can make an insulator a metal. A partly filled 4f shell has several states in r²SCAN, and a calculation can end in one that is up to 0.1 eV per atom above the lowest.", "r²SCAN+rVV10 can choose the wrong magnetic order, or give one to a crystal that really has none."], "caution": "The crystal's structure or ground state is in some doubt; see the notes after the results.", "values": {"sites": {"Rb1": {"Vzz_1e21_V_per_m2": -3.83, "asymmetry": 0.05, "Vzz_axis": "at 36° to its shortest bond (to Se)", "isotope": "87Rb", "quadrupole_coupling_size_MHz": 12.4, "highest_NQR_line_MHz": 6.19}, "Rb2": {"Vzz_1e21_V_per_m2": -3.67, "asymmetry": 0.04, "Vzz_axis": "at 45° to its shortest bond (to Se)", "isotope": "87Rb", "quadrupole_coupling_size_MHz": 11.9, "highest_NQR_line_MHz": 5.93}, "Ce": {"Vzz_1e21_V_per_m2": null}, "Ac": {"Vzz_1e21_V_per_m2": 13.2, "asymmetry": 0.0}, "Se1": {"Vzz_1e21_V_per_m2": -1.16, "asymmetry": 0.56}, "Se2": {"Vzz_1e21_V_per_m2": -1.13, "asymmetry": 0.53}}}, "structure": {"cell": {"a": 7.717, "b": 13.368, "c": 8.298, "beta": 108.1}, "sites": [["Rb", "2a", 0, 0, 0], ["Rb", "4g", 0, 0.3349, 0], ["Ce", "4h", 0, 0.1668, 0.5], ["Ac", "2d", 0, 0.5, 0.5], ["Se", "4i", 0.2254, 0, 0.7055], ["Se", "8j", 0.2403, 0.3284, 0.7056]], "relaxed_in": "r²SCAN+rVV10", "starting_structure": "a calculated one from the Alexandria database"}, "ground_state": {"method": "r²SCAN+rVV10", "program": "dft", "energy_above_hull_meV_per_atom": 3, "magnetic_order": "antiferromagnetic"}, "notes_on_the_results": {"notes": ["In 10²¹ V/m², Vzz comes out as +3.13 (asymmetry 0.00) at Ce. That isn't given as a value, since the f shell may be partly filled, and this calculation can't be relied on for which of its orbitals are filled.", "The remaining notes are on the crystal's structure and ground state.", "Beside the open 4f shell of trivalent Ce, the gap in r²SCAN+rVV10 usually opens at the 4f levels, and one of this size was typically a third of HSE06's in our tests."]}, "run_times": {"this_property": ["r²SCAN+rVV10 single point with electric field gradients (12 atoms, 100 k-points, spin-polarised): 81 s on 16 vCPUs (Intel Xeon)."]}}